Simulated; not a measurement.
{"formula": "CsFeScSe3", "space_group": "Cmcm", "property": "orbital make-up of the electronic states", "method": {"name": "r²SCAN+rVV10, with Löwdin's projections of the states", "program": "our DFT code", "known_error": "In our tests on 61 crystals, our DFT code and VASP agreed within 0.05 eV on a centre and 1 point on a share nine times in ten, but another choice of orbitals often changes a share by 10 to 60% of itself, and typically moves a centre by 0.1 eV, or by 0.3 for an early metal's d and 0.7 for a metal's p."}, "notes": ["Our DFT code projects the states on free atoms' orbitals, made orthogonal by Löwdin's method, and our own script averages over energy, so counts and shares are approximate.", "A shell's centre is the mean energy of the middle 80% of its filled states, over all its element's atoms, and its marks are the means around their 10% and 90% points. Its count includes its share of the bonds, so a formally empty shell has one too.", "Energies are from the Fermi level, and states are counted down to −12 eV, or −17 for Cs 5p, Sc 3d and Se 4p. A shell may have gaps between its marks, so its centre is a mean and needn't be a level. Weight in a distant band can pull a mark far out, and the centre too.", "Densities of states are of both spins, and are converged to about 5%, except beside narrow peaks and in dips. Those at the Fermi level are averaged over about 0.1 eV, so beside a steep edge they take in its tail.", "The empty d shell of Cs isn't projected on, though those of Ca, Sr and Ba are. So the other atoms' figures take in part of that weight, and can read up to about a fifth higher than they would beside one of those three.", "The rest of the states lies in shells that aren't named, such as most elements' outer s, or in no orbital, as between the atoms. Most metals' empty p shells aren't projected on, so their neighbours' counts and shares take in part of that weight.", "The d shell of Sc is wide enough to take in part of the neighbours' states, so its weight in the filled states and at the Fermi level can be too high.", "These states are calculated without spin–orbit coupling, which would split Cs 5p and Se 4p.", "The remaining notes are on the crystal's structure and ground state.", "r²SCAN+rVV10 can give a metal moments that are too large, or that the real one lacks, and can choose the wrong order.", "r²SCAN puts the magnetic metals Cr, Fe and Co too low in energy beside many of their compounds, so this crystal's energy above the hull may be too high."], "caution": "The crystal's structure or ground state is in some doubt; see the notes after the results.", "structure": {"cell": {"a": 3.972, "b": 15.992, "c": 10.322}, "sites": [["Cs", "4c", 0, 0.2556, 0.25], ["Fe", "4c", 0, 0.5306, 0.25], ["Sc", "4a", 0, 0, 0], ["Se", "4c", 0, 0.9414, 0.25], ["Se", "8f", 0, 0.3876, 0.5538]], "relaxed_in": "r²SCAN+rVV10", "starting_structure": "a calculated one, made by putting other elements into a structure from the Materials Project or the Crystallography Open Database and relaxing it with the learned potential PET-OMat"}, "values": {"filled_shells": {"Cs 5p": {"electrons_per_atom": 6.0, "centre_eV": -9.3, "lower_mark_eV": -9.7, "upper_mark_eV": -9.0}, "Fe 3d": {"electrons_per_atom": 6.4, "centre_eV": -3.74, "lower_mark_eV": -5.2, "upper_mark_eV": -1.0}, "Sc 3d": {"electrons_per_atom": 1.7, "centre_eV": null, "lower_mark_eV": null, "upper_mark_eV": -1.4}, "Se 4p": {"electrons_per_atom": 4.9, "centre_eV": -3.33, "lower_mark_eV": -5.1, "upper_mark_eV": -1.7}}, "states_at_the_fermi_level_per_eV_per_atom": 0.074, "mean_states_per_eV_per_atom_in_ranges_from_the_fermi_level": {"−1.5 to 0 eV": 0.26, "−0.3 to 0 eV": 0.09, "0 to 0.3 eV": 0.51, "0 to 1.5 eV": 0.46}, "shares_at_the_fermi_level_percent": {"Fe 3d": 63, "Sc 3d": 20, "Se 4p": 12, "the rest": 5}, "states_at_the_fermi_level_per_eV_per_atom_of_its_element": {"Fe 3d": 0.28, "Sc 3d": 0.088, "Se 4p": 0.018}}, "ground_state": {"method": "r²SCAN+rVV10", "program": "our DFT code", "energy_above_hull_meV_per_atom": 27, "magnetic_order": "antiferromagnetic"}, "notes_on_the_results": {"notes": ["Part of Sc 3d lies far down, among the s bands, which pull its lower mark down to −9.1 eV, and can pull its centre too, which comes out at −3.30 eV, so neither is given as a value.", "Within 1.5 eV of the Fermi level the density of states, per eV and atom and averaged over about 0.1 eV, is highest (1.07) at −1.45 eV. It stays above half of that from −1.63 to −1.32 eV, which reaches beyond those 1.5 eV. Within 1.5 eV of the Fermi level it is lowest (0.016) at −0.90 eV.", "The remaining notes are on the crystal's structure and ground state.", "The ground state's bands, in r²SCAN+rVV10, touch or overlap only slightly, and that functional can close a real gap."]}, "run_times": {"this_property": ["Our DFT code, r²SCAN+rVV10 single point with density of states (24 atoms, 100 k-points, 567-point k-mesh for the density of states, spin-polarised): 3.0 min on 16 vCPUs (AMD EPYC)."]}}